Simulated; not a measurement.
{"material": "amorphous Zr₇₅Al₁₃Ti₁₂ oxide", "family": "amorphous high-κ oxides", "design": {"base": "Zr", "second": "Al", "second_percent": 13, "third": "Ti", "third_percent": 12, "fourth": null, "fourth_percent": 0, "nitrogen": 0}, "nominal_atomic_percent": {"Al": 4.43, "O": 65.93, "Ti": 4.09, "Zr": 25.55}, "method": "The learned potential PET-MAD-S 1.6 cooled 6 melts of about 99 atoms (starting temperature 3500 to 4000 K) at 77 to 240 K/ps, with its pressure corrected to DFT's, to 45% of their starting temperature, and then to 300 K in a few ps. r²SCAN+rVV10 then relaxed each glass's atoms and volume at 0 K. Springs kept the hot anions from pairing. So fast a quench leaves more disorder than a real glass has, and the composition may really crystallise or unmix. VASP then calculated the cells in r²SCAN+rVV10 at one k-point, without spin. A cell counts as relaxed if no force is over 0.15 eV/Å. A learned potential proposes how the ions follow a strain or a field, and directions in which it slides are pinned. That can leave one cell's modulus a fifth too high. The moduli are Voigt's averages, an upper bound. Neighbours are counted within 1.32 times the cation's usual distance to its three nearest anions, and their means are over the cations. The mean bond length averages each kind of bond's median. The formation energy is from the elements' crystals and molecules, whose runs had their own cutoff and k-meshes, with no correction. The electrons' responses are plain r²SCAN's. The spectrum is of independent electrons on a finer mesh, with the empty bands raised by HSE06's shift. Tauc's line is fitted where α is 30,000 to 200,000 per cm, and no gap is given where it ends well below the cells' lowest transitions. The index is at 633 nm, from ε∞ in a finite field, with that spectrum's dispersion.", "check_against_measurements": {"summary": "Against measurements on dense films and bulk glasses of oxides and oxynitrides, this method's mean error, and its root-mean-square error in a change, were: density 1% low and 5% (45 cases); Young's modulus 18% low and 21% (29 cases); index 1% high and 3% (34 cases); dielectric constant κ 3% low and 37% (76 cases); Tauc gap 13% low and 23% (31 cases, and 1 with no value). Over amorphous materials of all sorts, they were 1% high and 2% for 50 bond lengths, and 1% high and 13% for 53 coordination numbers. No formation energy or thermal conductivity was compared.", "properties": {"density": {"bar": "met", "least_change_taken_as_resolved": "12%"}, "Young's modulus": {"bar": "missed, with an error in a change of 21% (23% among films), against a bar of 11% and 64% for predicting no change", "least_change_taken_as_resolved": "26%"}, "refractive index": {"bar": "missed, with an error in a change of 4.1% among films, against a bar of 3.5% and 19% for predicting no change", "least_change_taken_as_resolved": "7%"}, "dielectric constant κ": {"bar": "missed, with an error in a change of 37% (45% among films), against a bar of 15% and 90% for predicting no change", "least_change_taken_as_resolved": "57%"}, "Tauc gap": {"bar": "missed, with an error in a change of 23%, against a bar of 9% and 39% for predicting no change", "least_change_taken_as_resolved": "26%"}, "mean bond length": {"bar": "missed, with an error in a change of 2.7% among films, against a bar of 2% and 22% for predicting no change", "least_change_taken_as_resolved": "4%"}, "mean coordination number": {"bar": "missed, with an error in a change of 13% (15% among films), against a bar of 10% and 69% for predicting no change", "least_change_taken_as_resolved": "17%"}}}, "known_limit": "In the comparison with measurements, five of nine films with much La or Zr had a calculated κ of 1.6 to 1.8 times the measured one, though two of LaLuO₃ had a third too little. So a rise in κ that comes from adding either may not be real.", "density_g_per_cm3": {"mean": 5.038, "standard_error": 0.028, "cells": 6}, "youngs_modulus_gpa": {"mean": 133.167, "standard_error": 6.817, "cells": 6}, "refractive_index": {"mean": 2.157, "standard_error": 0.009, "cells": 4}, "static_dielectric_constant": {"mean": 20.647, "standard_error": 0.717, "cells": 4}, "tauc_gap_ev": {"mean": 4.519, "standard_error": 0.071, "cells": 4}, "mean_coordination": {"mean": 6.144, "standard_error": 0.083, "cells": 6}, "mean_bond_length_angstrom": {"mean": 2.075, "standard_error": 0.003, "cells": 6}, "formation_energy_ev_per_atom": {"mean": -3.561, "standard_error": 0.004, "cells": 6}, "reuss_lower_bound_on_youngs_modulus_gpa": 116.402, "neighbours": {"Al": {"O": {"number": 4.615, "median_distance_angstrom": 1.795}}, "O": {"Al": {"number": 0.307, "median_distance_angstrom": 1.795}, "Ti": {"number": 0.338, "median_distance_angstrom": 1.925}, "Zr": {"number": 2.529, "median_distance_angstrom": 2.129}}, "Ti": {"O": {"number": 5.5, "median_distance_angstrom": 1.925}}, "Zr": {"O": {"number": 6.507, "median_distance_angstrom": 2.129}}}, "spectrum": {"note": "Near and below the gap it includes the defect states that so fast a quench leaves.", "photon_energy_ev": [3.5, 4.0, 4.5, 5.0, 5.5, 6.0, 6.5, 7.0, 7.5], "epsilon_2": [0.0, 0.0, 0.024, 0.276, 0.908, 1.916, 3.084, 4.362, 5.36]}, "notes_on_the_results": {"remarks": ["1 of the 6 melts showed Bragg peaks at first, and ended amorphous only when cooled again, faster.", "HSE06's highest filled and lowest empty levels at Γ, which may be a defect's, lie 4.39, 4.61, 4.41, 4.48 eV apart in the cells. It puts the six levels on each side of the gap 1.23 eV further apart, on average, than r²SCAN does.", "Tauc's line is fitted to the cells' mean r²SCAN spectrum of independent electrons, raised by that much, where α is 30,000 to 200,000 cm⁻¹. α first reaches 10,000 cm⁻¹ at 4.75 eV and 100,000 cm⁻¹ at 5.55 eV.", "The cells' own indices are 2.139, 2.156, 2.154, 2.181, and those cells' mean density is 5.053 g/cm³."]}, "run_times": ["melt and quench on the learned potential PET-MAD-S 1.6 (with VASP's single points, to correct its pressure), 6 runs (97 to 102 atoms): 4,423 to 11,556 s each on 4 vCPUs (AMD EPYC, Intel Xeon).", "r²SCAN+rVV10 relaxation in VASP, 6 runs (97 to 102 atoms): 318 to 565 s each on 16 vCPUs (AMD EPYC, Intel Xeon).", "r²SCAN response to a field in VASP, 4 runs (97 to 102 atoms): 1,089 to 2,063 s each on 16 vCPUs (AMD EPYC, Intel Xeon).", "r²SCAN+rVV10 force constants in VASP, 4 runs (97 to 102 atoms): 590 to 852 s each on 16 vCPUs (AMD EPYC, Intel Xeon).", "r²SCAN+rVV10 elastic constants in VASP, 6 runs (97 to 102 atoms): 812 to 1,571 s each on 16 vCPUs (AMD EPYC).", "HSE06 levels in VASP, 4 runs (97 to 102 atoms): 223 to 460 s each on 16 vCPUs (AMD EPYC).", "r²SCAN optical spectrum in VASP, 4 runs (97 to 102 atoms): 610 to 1,001 s each on 16 vCPUs (AMD EPYC, Intel Xeon)."]}